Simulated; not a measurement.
{"formula": "Ga2TeS2", "space_group": "Cc", "property": "lattice thermal conductivity", "of": {"temperature_K": 300}, "method": {"name": "the phonons' Boltzmann equation with three-phonon, four-phonon and isotope scattering, and wave-like tunnelling between branches, on forces from r²SCAN+rVV10", "program": "The DFT code, phono3py 4.13 and FourPhonon 1.3, with our own scripts for the force constants", "known_error": "In our test of r²SCAN near 300 K on 44 crystals that are bonded in three dimensions, it lay typically 13% above single crystals' measured values and 50% above polycrystals', and one in ten was off by a factor of 2."}, "notes": ["Te and S are ordered here on sites with like surroundings, over which a real sample may mix them at random. The conductivity is the ordered model's. Scattering by disorder is left out, so the disordered alloy's may be several times lower, above all where it mixes unlike masses.", "The conductivity is a mean over directions, for the perfect lattice as it is at 0 K, whether or not that survives to this temperature.", "The force constants were fitted to the forces in 142 randomly displaced supercells, with Born charges found by perturbation theory with r²SCAN.", "The strongest bonds set the cubic forces' share, which says little of a loosely held atom.", "The carriers' medians are weighted by the heat that each mode carries, and that of the free path needn't be the product of the other two. These medians follow whichever modes still carry the heat, so more scattering can raise them.", "Branches are counted from the lowest at each wavevector.", "The phonons' mesh has 810 wavevectors, and a listed mode's share of the heat is that of all its equivalent wavevectors together. The modes nearest Γ also stand for the longer waves that the mesh misses, so their shares, and those of the lowest frequencies, depend on the mesh. The four-phonon rates are sampled at random, so the lifetime and share of a mode that is scattered mostly that way can be far off.", "Tunnelling between branches is in the conductivity, and is left out of the shares of the heat and of the medians.", "An element's sites are numbered in the order in which the structure lists them.", "Wavevectors q are in the reciprocal axes of the conventional cell.", "The values leave out spin–orbit coupling.", "The remaining notes are on the crystal's structure and ground state.", "The gap in r²SCAN+rVV10 is typically 20 to 30% too narrow, by our tests."], "caution": "The crystal's structure or ground state is in some doubt; see the notes after the results.", "values": {"conductivity_W_per_m_K": 4.3, "conductivity_by_axis_W_per_m_K": {"a": 4.2, "b": 3.5, "c": 5.8}, "principal_conductivities_W_per_m_K": [3.5, 3.7, 5.8], "isotopically_pure_conductivity_W_per_m_K": 4.4, "conductivity_in_100_nm_grains_W_per_m_K": 2.3, "conductivity_by_axis_within_one_100_nm_grain_W_per_m_K": {"a": 2.3, "b": 1.9, "c": 3.1}, "frequency_below_which_heat_is_carried_in_100_nm_grains_cm-1": {"50%": 44, "90%": 87}, "percent_of_heat_by_the_lowest_three_branches_in_100_nm_grains": 73, "lattice_thermal_diffusivity_mm2_per_s": 2.9, "isochoric_heat_capacity_MJ_per_m3_K": 1.5, "heat_carriers": {"median_free_path_nm": 82, "median_speed_km_per_s": 2.0, "median_lifetime_ps": 39, "percent_of_heat_capacity_that_carries_half_the_heat": 0.77}, "frequency_below_which_heat_is_carried_cm-1": {"50%": 32, "90%": 67}, "percent_of_heat_by_frequency_cm-1": {"0 to 20": 21, "20 to 30": 22, "30 to 40": 18, "40 to 50": 16, "50 to 60": 8, "60 to 70": 6, "70 to 80": 2, "80 to 90": 1, "over 90": 5}, "percent_of_heat_by_branch": {"1": 28, "2": 31, "3": 25, "4": 5, "5": 3, "6": 1, "7 to 30": 6}, "modes_that_carry_the_most_heat": [{"branch": 3, "at": "q = (0, 1/9, 1/9)", "equivalent_wavevectors": 4, "frequency_cm-1": 31, "speed_km_per_s": 4.0, "lifetime_ps": 68, "percent_of_heat": 3.1}, {"branch": 3, "at": "q = (0, 0, 1/9)", "equivalent_wavevectors": 2, "frequency_cm-1": 26, "speed_km_per_s": 4.4, "lifetime_ps": 72, "percent_of_heat": 2.4}, {"branch": 3, "at": "q = (1/5, 0, −1/9)", "equivalent_wavevectors": 2, "frequency_cm-1": 24, "speed_km_per_s": 3.8, "lifetime_ps": 82, "percent_of_heat": 2.1}, {"branch": 3, "at": "q = (1/5, 1/9, −1/9)", "equivalent_wavevectors": 4, "frequency_cm-1": 30, "speed_km_per_s": 3.6, "lifetime_ps": 50, "percent_of_heat": 1.9}, {"branch": 2, "at": "q = (1/5, 0, −1/9)", "equivalent_wavevectors": 2, "frequency_cm-1": 15, "speed_km_per_s": 2.4, "lifetime_ps": 180, "percent_of_heat": 1.9}, {"branch": 1, "at": "q = (0, 0, 1/9)", "equivalent_wavevectors": 2, "frequency_cm-1": 13, "speed_km_per_s": 2.1, "lifetime_ps": 220, "percent_of_heat": 1.8}, {"branch": 1, "at": "q = (1/5, 0, −1/9)", "equivalent_wavevectors": 2, "frequency_cm-1": 13, "speed_km_per_s": 2.1, "lifetime_ps": 210, "percent_of_heat": 1.8}, {"branch": 2, "at": "q = (0, 1/9, 0)", "equivalent_wavevectors": 2, "frequency_cm-1": 12, "speed_km_per_s": 2.3, "lifetime_ps": 210, "percent_of_heat": 1.8}], "heat_capacity_weighted_anharmonic_linewidth_percent_of_frequency": 1.4, "cubic_forces_at_classical_thermal_displacements_percent_of_harmonic": 18, "four_phonon_percent_of_heat_carrying_phonons_scattering": 16, "tunnelling_percent_of_conductivity": 2}, "structure": {"cell": {"a": 11.48, "b": 6.941, "c": 7.448, "beta": 121.27}, "sites": [["Ga", "4a", 0, 0.0511, 0], ["Ga", "4a", 0.1688, 0.3859, 0.5122], ["Te", "4a", 0.0128, 0.4145, 0.1061], ["S", "4a", 0.2002, 0.095, 0.6541], ["S", "4a", 0.3659, 0.4336, 0.1321]], "relaxed_in": "r²SCAN+rVV10", "starting_structure": "a calculated one from the Open Quantum Materials Database"}, "ground_state": {"method": "r²SCAN+rVV10", "program": "dft", "energy_above_hull_meV_per_atom": 53, "magnetic_order": "none"}, "notes_on_the_results": {"notes": ["The direction of the lowest principal value lies along b.", "The conductivity would be 22% higher without four-phonon scattering, and 1% lower in the relaxation-time approximation.", "Our own correction for the longest sound waves, which phono3py's mesh samples poorly, gives 14% of the conductivity.", "The grains' walls are taken to scatter every phonon. The conductivity in grains includes 0.08 W/(m K) of tunnelling, which was calculated again with the walls' scattering added to the modes' widths. The values by axis within one grain include tunnelling.", "By the fitted force constants, the lowest optical mode at Γ is 55 cm⁻¹, moving the atoms mostly along b, with 38% of its kinetic energy on Ga (22% on Ga1 and 16% on Ga2), 36% on Te and 27% on S (23% on S1); and the lowest mode of the waves that double the cell, at q = (1/2, 1/2, 0), is 41 cm⁻¹, with 43% of its kinetic energy on Ga (24% on Ga2 and 19% on Ga1), 38% on Te and 20% on S (11% on S2). A mode can be low because its atoms are heavy, so these shares needn't show which atom is held most loosely.", "A separate calculation of its harmonic spectrum, by frozen waves, found no imaginary mode at its own wavevectors.", "The remaining notes are on the crystal's structure and ground state.", "The crystal lies 53 meV per atom above another structure of this formula, one from the Materials Project in space group I4_1md."]}, "run_times": {"this_property": ["Drawing of randomly displaced supercells: 1 s on 4 vCPUs (AMD EPYC).", "r²SCAN+rVV10 single point, 146 runs: from 6 s (30 atoms, 9 k-points) to 47 s (50 atoms, 12 k-points) on 16 vCPUs, summing to 40 min.", "r²SCAN DFPT permittivity and Born charges with their ground state (10 atoms, 60 k-points, further k-points of its own for the field's response): 41 s on 16 vCPUs (Intel Xeon).", "phono3py and FourPhonon, phonon Boltzmann transport with three-phonon scattering and randomly sampled four-phonon processes, after a fit of force constants to given forces (10 atoms, 810 three-phonon q-points): 5.3 min on 16 vCPUs (Intel Xeon).", "Together these used 12 vCPU-hours."]}}